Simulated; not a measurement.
{"formula": "Ca3AsCl3", "space_group": "Pm-3m", "property": "Seebeck coefficient against doping and temperature", "of": {"carriers": "electrons"}, "method": {"name": "Boltzmann equation at a constant relaxation time, on r²SCAN's bands with spin–orbit coupling and without rVV10", "program": "Our DFT code and BoltzTraP2 26.3.1", "known_error": "In our only tests with gaps over 1 eV in r²SCAN, on three oxides and TiCoSb, whose gaps reach 2.2 eV, it fell short of all 14 measured coefficients, typically by a third."}, "notes": ["BoltzTraP2 interpolated the bands from 69 k-points that symmetry leaves distinct, and misses further points near the edges by about 1 meV.", "Each mass is that of one parabolic band with as many electrons and the same conductivity or Seebeck coefficient.", "While one sign of carrier conducts, the coefficient depends on how the relaxation time changes with energy, and not on its length. The second set of values has scattering in proportion to the density of states, which in doped crystals missed measurements by more, nearly always falling short, and sometimes had the wrong sign.", "The highest power factor is sought among the dopings of 10¹⁷ to 10²¹ per cm³ that give the coefficient the carriers' own sign, and leave the Fermi level within 0.5 eV of the gap.", "Doping only moves the Fermi level in the static crystal's bands, which is crude at 10²¹ per cm³. Phonon drag and polarons are left out, and whether the crystal can be so doped or so heated isn't calculated.", "The remaining notes are on the crystal's structure and ground state.", "The gap in r²SCAN+rVV10 is typically 20 to 30% too narrow, by our tests."], "structure": {"cell": {"a": 5.716}, "sites": [["Ca", "3c", 0, 0.5, 0.5], ["As", "1b", 0.5, 0.5, 0.5], ["Cl", "3d", 0.5, 0, 0]], "relaxed_in": "r²SCAN+rVV10", "starting_structure": "a calculated one from the Materials Project"}, "values": {"net_doping_per_cm3": [1e+18, 1e+19, 1e+20, 1e+21], "seebeck_coefficient_microvolt_per_K": {"300 K": [-532, -335, -154, -46], "600 K": [-625, -428, -236, -86], "900 K": [-681, -483, -288, -118]}, "seebeck_coefficient_with_scattering_by_density_of_states_microvolt_per_K": {"300 K": [-481, -286, -113, -20], "600 K": [-571, -374, -185, -52], "900 K": [-626, -428, -235, -82]}, "conductivity_over_relaxation_time_1e18_per_ohm_m_s": {"300 K": [0.051, 0.51, 5.0, 46], "600 K": [0.049, 0.49, 4.9, 45], "900 K": [0.047, 0.47, 4.7, 44]}, "fermi_level_above_the_conduction_band_bottom_eV": {"300 K": [-0.09, -0.03, 0.05, 0.25], "600 K": [-0.24, -0.12, 0.01, 0.24], "900 K": [-0.42, -0.24, -0.05, 0.22]}, "conductivity_mass_in_electron_masses": {"300 K": [0.56, 0.56, 0.56, 0.61], "600 K": [0.57, 0.57, 0.58, 0.62], "900 K": [0.59, 0.59, 0.6, 0.64]}, "seebeck_mass_in_electron_masses": {"300 K": [1.3, 1.3, 1.4, 1.5], "600 K": [1.4, 1.4, 1.4, 1.5], "900 K": [1.4, 1.4, 1.4, 1.5]}, "highest_power_factor_over_relaxation_time_1e10_W_per_m_K2_s": {"300 K": 12, "600 K": 35, "900 K": 63}, "doping_at_that_power_factor_per_cm3": {"300 K": 1e+20, "600 K": 5e+20, "900 K": 7e+20}, "seebeck_coefficient_at_that_power_factor_microvolt_per_K": {"300 K": -131, "600 K": -125, "900 K": -138}, "gap_of_these_bands_eV": 2.07}, "ground_state": {"method": "r²SCAN+rVV10", "program": "our DFT code", "energy_above_hull_meV_per_atom": 0, "magnetic_order": "none"}, "repeats": [{"of": "Boltzmann transport at a constant relaxation time", "report": ["It rests on VASP's bands in r²SCAN, with spin–orbit coupling. Only the bands were repeated. Any amount by which they were moved apart is set by the first code's gaps, and is unchecked. The interpolation, the sums and what is assumed of the scattering are the same for both codes.", "The bands then have a gap of 2.09 eV.", "At the same dopings, the Seebeck coefficients in μV/K are −532, −336, −154 and −46 at 300 K; −626, −428, −236 and −86 at 600 K; −681, −483, −288 and −118 at 900 K.", "The doped conductivities over the relaxation time, in 10¹⁸/(Ω m s), are 0.051, 0.51, 5.0 and 46 at 300 K; 0.049, 0.49, 4.9 and 45 at 600 K; 0.047, 0.47, 4.7 and 44 at 900 K."], "run_times": {"this_calculation": ["BoltzTraP2, band interpolation and Boltzmann transport (7 atoms, 14 bands, 69 irreducible k-points): 7 s on 4 vCPUs (Intel Xeon).", "BoltzTraP2, band interpolation and search for valleys (7 atoms, 14 bands, 69 irreducible k-points): 4 s on 4 vCPUs (Intel Xeon)."]}}], "notes_on_the_results": {"notes": ["The bands have a gap of 2.07 eV, against a gap of 2.14 eV without spin–orbit coupling.", "Within 0.3 eV of their bottom, the conduction bands have minima at Γ (one valley, shared by 3 bands)."]}, "run_times": {"this_property": ["Our DFT code, r²SCAN single point, 2 runs (7 atoms): 7 s (54 k-points) and 8 s (256 k-points) on 4 vCPUs (AMD EPYC).", "Our DFT code, r²SCAN single point with band energies, 2 runs (7 atoms, 54 k-points): 6 s (bands at 3 k-points) and 9 s (bands at 36 k-points) on 4 vCPUs (AMD EPYC).", "Our DFT code, r²SCAN+SOC single point with band energies (7 atoms, 54 k-points, bands at 19 k-points): 22 s on 4 vCPUs (AMD EPYC).", "Our DFT code, r²SCAN+SOC single point with band energies, 2 runs (7 atoms, 54 k-points): 9 s (bands at 28 k-points) and 11 s (bands at 46 k-points) on 16 vCPUs (AMD EPYC).", "BoltzTraP2, band interpolation and Boltzmann transport (7 atoms, 7 bands, 69 irreducible k-points): 5 s on 4 vCPUs (Intel Xeon).", "BoltzTraP2, band interpolation and search for valleys (7 atoms, 7 bands, 69 irreducible k-points): 2 s on 4 vCPUs (Intel Xeon).", "Together these used 9.3 vCPU-minutes."]}}